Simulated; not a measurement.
{"material": "amorphous SiO₂/largely crystalline HfO₂ with an oxide layer of 75% Po and 25% Lu", "family": "dipole layers between amorphous silica and largely crystalline hafnia", "design": {"dopant": "Lu", "codopant": "Po", "share": 75}, "added_cations_1e14_per_cm2": {"Lu": 1.81, "Po": 5.44}, "method": "Learned potentials made this structure. NEP89 quenched the two films, and PET-MAD relaxed them, and then, with every mass set to 25 u, melted the middle of the stack at 5000 K, held it at 3200 K for 4.5 ps, cooled it to 1400 K in 9 ps and then to 100 K, and relaxed it. r²SCAN at 500 eV (PAW, Γ point, dipole correction) then relaxed it for up to 12 steps, towards 0.12 eV/Å. Atoms tagged 0 stayed where the potentials put them, and those tagged 2 moved as one body. The undoped stacks' and crystalline oxides' values were calculated beforehand in the DFT code, with the same PAW files. A threshold shift is the vacuum step of a blank, which is the same stack with a layer of HfO₂, less this stack's.", "check_against_measurements": "This method missed its check: for six elements, differences between mean shifts were 0.32 V off, where 0.25 was allowed and predicting no change gives 0.44. That supports a large change's direction, and not its size. The other quantities are unchecked. No measured shift was compared for Lu. No measured shift was compared for Po.", "limits": "There is no silicon channel, gate metal or fixed charge, and the layer was put at the interface by hand. The potentials have no explicit long-range electrostatics. PET-MAD's energies favour large dipoles more than r²SCAN's do, so it probably exaggerates differences between layers. The slab's free faces can set its gap. The melt's height is fixed by an assumed volume for each oxide, which the added thickness mostly repeats.", "note": "This is one small glass. Its step scatters from glass to glass by 0.6 to 1.2 V, depending on the layer, so only the mean of many is a prediction. A state's shares are as the DFT code divides it among the atoms, and another division would give other shares.", "zero_of_the_shifts": "The blank only adds HfO₂ to HfO₂, which should shift nothing, yet its vacuum step lies 0.26 ± 0.05 V from that of the stack with no layer, for an unknown cause. So the zero of these shifts is unsure by about that much, and those from the blank were mostly more negative than the measured ones.", "threshold_shift_of_all_cells_V": {"mean": -0.796, "standard_error": 0.071, "cells": 125, "mean_from_the_stack_with_no_layer": -0.527}, "r2SCAN": {"vacuum_step_hafnia_less_silica_eV": -1.092, "slab_gap_eV": 3.538, "highest_filled_state_shares": {"Si": 0.01, "O": 0.9, "Hf": 0.02, "Po": 0.06, "Lu": 0.01}, "lowest_empty_state_shares": {"Si": 0.01, "O": 0.5, "Hf": 0.04, "Po": 0.45, "Lu": 0.01}, "threshold_shift_V": -0.524, "largest_force_left_eV_per_angstrom": 1.594, "dopants": {"Lu": {"effective_coordination_number": 5.06, "oxygen_bond_angstrom": 2.189, "share_of_its_oxygens_on_Si": 0.45, "share_of_its_oxygens_on_Hf": 0.64}, "Po": {"effective_coordination_number": 4.31, "oxygen_bond_angstrom": 2.144, "share_of_its_oxygens_on_Si": 0.35, "share_of_its_oxygens_on_Hf": 0.73}}, "Si_O_Si_bridges": 40, "oxygens_on_one_Si": 17, "O_O_bonds": 0}, "structure_from_the_learned_potentials": {"cell_angstrom": [10.5, 10.5, 30.0], "elements": "Si O Si O O O O O O Si O O O O Si Si O Si O Si O O O O Si O Si Si O O Si O O Si Si Si O O O Si O Si O O O Si Si Si Si O O O O O O O O O O O Si Si O O Si O O Si O O O O Hf O O O O O O O O O O O Hf Hf Hf O Hf O O O O O Hf Hf O O Hf O Hf O O O Hf O O O O Hf Hf O O Hf O O O O Hf Hf O O Hf Hf O O Hf O O Hf O O O Hf Hf O O O Hf O Hf O Hf O O O O O O O Po O Po O Lu O O Po O Po Lu Po Po O O O O", "tags": "11101010110010101110000110000110000010011010110111100110111000100001110011112122211211121222111221212222121122212221211121121112211112211221222211111111111111111111111", "positions_angstrom": [[1.561, 9.762, 15.403], [10.433, 0.819, 10.432], [3.762, 8.01, 14.259], [9.895, 1.526, 6.419], [8.603, 1.631, 12.111], [2.95, 8.216, 5.697], [3.346, 6.401, 14.102], [3.954, 6.67, 9.121], [8.352, 4.282, 12.333], [9.142, 0.388, 11.263], [7.539, 0.433, 5.65], [5.524, 9.154, 5.622], [1.236, 7.245, 12.066], [8.316, 4.594, 8.062], [3.952, 9.789, 11.839], [4.426, 3.384, 8.944], [1.195, 3.624, 16.624], [7.236, 4.294, 9.229], [1.857, 2.542, 10.702], [0.412, 2.685, 6.962], [1.203, 8.597, 7.608], [1.874, 0.763, 8.586], [1.94, 2.366, 6.545], [7.319, 5.566, 10.203], [8.275, 5.68, 11.482], [10.326, 4.081, 6.397], [7.068, 9.426, 6.092], [8.041, 10.284, 8.691], [0.317, 2.795, 8.59], [6.013, 8.167, 10.12], [0.351, 4.737, 15.599], [9.375, 7.399, 7.642], [2.1, 6.208, 7.191], [9.219, 7.242, 6.025], [4.06, 9.236, 6.351], [2.875, 1.327, 7.396], [9.282, 4.213, 15.589], [3.12, 4.274, 8.616], [8.546, 5.795, 5.7], [7.566, 2.873, 11.861], [4.686, 0.025, 16.747], [1.636, 7.568, 6.418], [5.529, 9.923, 12.161], [5.764, 4.244, 8.591], [7.438, 3.013, 10.232], [3.267, 2.367, 11.543], [8.265, 1.59, 6.527], [4.557, 8.191, 9.382], [0.535, 6.838, 10.685], [4.41, 2.946, 10.514], [7.816, 10.368, 10.284], [0.289, 7.352, 5.492], [3.415, 0.221, 6.352], [9.802, 5.869, 11.026], [3.625, 9.053, 10.418], [9.588, 9.929, 8.356], [7.702, 6.898, 12.332], [2.096, 0.742, 15.306], [9.123, 9.476, 12.008], [7.849, 1.303, 8.106], [10.303, 8.498, 8.405], [2.657, 5.803, 8.666], [1.482, 5.946, 9.747], [7.112, 9.356, 7.724], [8.732, 4.411, 6.518], [4.313, 8.902, 7.902], [8.168, 8.371, 5.49], [1.005, 1.721, 9.607], [0.552, 6.085, 14.462], [0.004, 8.152, 9.944], [4.19, 2.051, 8.042], [7.878, 3.098, 6.026], [3.992, 8.892, 17.619], [0.497, 5.866, 16.92], [4.301, 2.152, 19.02], [3.201, 4.881, 18.201], [0.779, 4.202, 24.509], [7.271, 3.205, 20.454], [4.28, 4.202, 24.509], [0.78, 9.451, 24.509], [9.532, 1.793, 22.5], [4.367, 0.547, 20.958], [6.609, 0.927, 18.598], [7.78, 9.45, 24.508], [7.616, 9.609, 19.078], [4.968, 5.196, 17.284], [6.059, 7.128, 20.335], [4.281, 9.45, 24.509], [1.308, 4.567, 18.414], [6.031, 9.768, 22.689], [6.029, 1.795, 22.5], [9.531, 9.767, 22.688], [9.627, 5.243, 19.118], [0.688, 9.452, 16.729], [7.72, 4.426, 19.04], [2.529, 8.3, 24.08], [4.277, 7.01, 24.447], [5.322, 8.116, 14.424], [9.531, 3.051, 24.082], [9.175, 7.634, 15.786], [4.281, 5.636, 22.979], [7.782, 4.201, 24.51], [7.783, 7.009, 24.45], [4.282, 1.761, 24.456], [9.376, 6.95, 20.293], [2.53, 4.52, 22.691], [0.841, 0.559, 20.814], [1.102, 3.854, 14.295], [9.531, 4.515, 22.687], [6.031, 3.05, 24.082], [9.531, 8.3, 24.08], [7.681, 0.468, 20.798], [0.78, 7.009, 24.453], [4.282, 0.388, 22.984], [2.525, 7.046, 22.495], [4.19, 6.506, 20.714], [0.781, 1.76, 24.455], [7.151, 2.056, 15.911], [7.048, 8.787, 11.834], [2.732, 1.16, 19.97], [2.532, 1.798, 22.501], [9.449, 0.274, 18.693], [10.467, 7.771, 17.464], [2.53, 3.052, 24.084], [5.666, 8.743, 19.041], [2.386, 7.493, 18.228], [5.33, 1.852, 17.243], [6.032, 4.518, 22.691], [6.031, 7.044, 22.497], [6.019, 1.683, 20.356], [7.684, 5.78, 20.819], [2.858, 10.072, 18.902], [8.632, 7.801, 18.36], [7.782, 0.386, 22.982], [0.78, 5.637, 22.979], [7.731, 8.865, 13.959], [7.782, 8.315, 20.639], [7.78, 1.759, 24.451], [0.782, 0.388, 22.982], [0.254, 8.219, 19.518], [7.783, 5.635, 22.98], [9.534, 7.043, 22.497], [6.03, 8.301, 24.079], [2.532, 9.772, 22.692], [6.366, 2.802, 12.894], [2.854, 8.668, 15.534], [6.52, 5.528, 15.738], [1.241, 2.711, 19.368], [3.347, 0.779, 11.818], [4.384, 3.318, 16.13], [8.924, 1.132, 16.759], [0.545, 9.494, 14.154], [2.26, 7.712, 20.284], [4.944, 7.246, 16.912], [6.897, 7.978, 15.804], [1.017, 6.036, 20.645], [8.914, 2.757, 18.127], [9.651, 8.03, 13.815], [6.276, 3.663, 17.826], [1.91, 5.394, 13.032], [2.693, 2.647, 15.028], [9.824, 1.825, 20.084], [7.364, 3.914, 14.782], [7.772, 9.902, 16.908], [6.251, 5.885, 18.766], [3.215, 3.154, 12.946], [3.257, 8.906, 13.005]]}, "structure_after_r2SCAN": {"cell_angstrom": [10.5, 10.5, 30.0], "elements": "Si O Si O O O O O O Si O O O O Si Si O Si O Si O O O O Si O Si Si O O Si O O Si Si Si O O O Si O Si O O O Si Si Si Si O O O O O O O O O O O Si Si O O Si O O Si O O O O Hf O O O O O O O O O O O Hf Hf Hf O Hf O O O O O Hf Hf O O Hf O Hf O O O Hf O O O O Hf Hf O O Hf O O O O Hf Hf O O Hf Hf O O Hf O O Hf O O O Hf Hf O O O Hf O Hf O Hf O O O O O O O Po O Po O Lu O O Po O Po Lu Po Po O O O O", "tags": "11101010110010101110000110000110000010011010110111100110111000100001110011112122211211121222111221212222121122212221211121121112211112211221222211111111111111111111111", "positions_angstrom": [[1.434, 9.648, 15.477], [10.418, 0.83, 10.438], [3.548, 7.907, 14.196], [9.895, 1.526, 6.419], [8.604, 1.711, 12.125], [2.95, 8.216, 5.697], [3.162, 6.306, 13.974], [3.954, 6.67, 9.121], [8.31, 4.384, 12.372], [9.128, 0.445, 11.298], [7.539, 0.433, 5.65], [5.524, 9.154, 5.622], [1.06, 7.148, 12.109], [8.316, 4.594, 8.062], [3.875, 9.753, 11.844], [4.426, 3.384, 8.944], [0.98, 3.407, 16.549], [7.231, 4.306, 9.235], [1.837, 2.555, 10.693], [0.412, 2.685, 6.962], [1.203, 8.597, 7.608], [1.874, 0.763, 8.586], [1.94, 2.366, 6.545], [7.263, 5.598, 10.184], [8.267, 5.701, 11.426], [10.326, 4.081, 6.397], [7.068, 9.426, 6.092], [8.041, 10.284, 8.691], [0.317, 2.795, 8.59], [6.004, 8.214, 10.105], [0.137, 4.583, 15.581], [9.375, 7.399, 7.642], [2.1, 6.208, 7.191], [9.219, 7.242, 6.025], [4.06, 9.236, 6.351], [2.875, 1.327, 7.396], [9.028, 4.196, 15.557], [3.12, 4.274, 8.616], [8.546, 5.795, 5.7], [7.578, 2.974, 11.939], [4.53, -0.337, 16.714], [1.636, 7.568, 6.418], [5.443, 9.867, 12.218], [5.764, 4.244, 8.591], [7.396, 3.063, 10.299], [3.234, 2.354, 11.539], [8.265, 1.59, 6.527], [4.545, 8.19, 9.377], [0.478, 6.805, 10.66], [4.389, 2.951, 10.526], [7.818, 10.399, 10.291], [0.289, 7.352, 5.492], [3.415, 0.221, 6.352], [9.776, 5.761, 10.868], [3.586, 9.014, 10.42], [9.588, 9.929, 8.356], [7.819, 7.01, 12.2], [2.072, 0.595, 15.452], [9.072, 9.579, 12.109], [7.849, 1.303, 8.106], [10.303, 8.498, 8.405], [2.657, 5.803, 8.666], [1.511, 5.971, 9.768], [7.112, 9.356, 7.724], [8.732, 4.411, 6.518], [4.313, 8.902, 7.902], [8.168, 8.371, 5.49], [0.995, 1.719, 9.603], [0.406, 5.975, 14.501], [-0.026, 8.15, 9.951], [4.19, 2.051, 8.042], [7.878, 3.098, 6.026], [3.834, 8.56, 17.613], [0.33, 5.638, 16.962], [4.28, 1.871, 18.994], [3.055, 4.587, 18.073], [0.643, 3.694, 24.431], [7.064, 2.749, 20.222], [4.144, 3.695, 24.431], [0.644, 8.944, 24.432], [9.396, 1.285, 22.422], [4.194, 0.1, 20.88], [6.461, 0.502, 18.538], [7.644, 8.942, 24.431], [7.435, 9.127, 19.081], [4.812, 4.922, 17.154], [5.91, 6.617, 20.291], [4.145, 8.943, 24.431], [1.154, 4.217, 18.415], [5.895, 9.26, 22.612], [5.892, 1.287, 22.422], [9.395, 9.26, 22.611], [9.502, 4.694, 19.099], [0.544, 9.309, 16.788], [7.638, 3.96, 18.863], [2.393, 7.793, 24.002], [4.141, 6.503, 24.369], [5.097, 8.014, 14.419], [9.395, 2.543, 24.004], [9.114, 7.49, 15.794], [4.145, 5.128, 22.901], [7.646, 3.694, 24.432], [7.647, 6.502, 24.372], [4.146, 1.253, 24.379], [9.223, 6.477, 20.212], [2.394, 4.012, 22.613], [0.714, 0.134, 20.733], [0.858, 3.718, 14.234], [9.395, 4.007, 22.609], [5.895, 2.543, 24.005], [9.395, 7.792, 24.003], [7.566, 0.022, 20.739], [0.644, 6.501, 24.376], [4.146, -0.119, 22.906], [2.388, 6.539, 22.418], [4.042, 5.978, 20.658], [0.645, 1.252, 24.377], [6.932, 1.245, 15.861], [7.031, 8.85, 11.817], [2.574, 0.832, 19.924], [2.396, 1.29, 22.424], [9.24, -0.26, 18.69], [10.408, 7.552, 17.479], [2.394, 2.545, 24.006], [5.453, 8.288, 19.079], [2.217, 7.234, 18.136], [5.211, 1.436, 17.131], [5.896, 4.011, 22.614], [5.895, 6.536, 22.42], [5.844, 1.213, 20.297], [7.552, 5.287, 20.728], [2.707, 9.784, 18.832], [8.575, 7.313, 18.401], [7.646, -0.122, 22.904], [0.644, 5.13, 22.902], [7.604, 8.754, 13.974], [7.619, 7.816, 20.614], [7.644, 1.252, 24.374], [0.646, -0.12, 22.905], [0.164, 7.794, 19.617], [7.647, 5.127, 22.902], [9.398, 6.536, 22.42], [5.894, 7.793, 24.002], [2.396, 9.264, 22.614], [6.411, 2.87, 13.021], [2.642, 8.464, 15.512], [6.252, 5.431, 15.475], [1.113, 2.341, 19.298], [3.311, 0.759, 11.774], [4.288, 2.992, 16.043], [8.602, 0.518, 16.695], [0.397, 9.525, 14.232], [2.182, 7.203, 20.243], [4.758, 6.922, 16.895], [6.71, 7.621, 15.671], [1.002, 5.496, 20.427], [8.79, 2.215, 18.039], [9.536, 7.968, 13.853], [6.473, 3.413, 17.188], [1.69, 5.279, 13.015], [2.477, 2.52, 15.02], [9.647, 1.326, 19.969], [7.07, 3.638, 15.109], [7.498, 9.289, 16.979], [6.034, 5.336, 18.729], [3.126, 3.094, 12.965], [3.096, 8.891, 12.98]]}, "run_times": ["melt and quench of 2 cells with the learned potential PET-MAD, 64 runs (167 atoms): 2,198 to 5,566 s each on 4 vCPUs (AMD EPYC, Intel Xeon).", "r²SCAN relaxation, 126 runs (167 atoms): 464 to 2,508 s each on 16 vCPUs (AMD EPYC, Intel Xeon).", "HSE06 single point, 4 runs (167 atoms): 649 to 1,400 s each on 16 vCPUs (AMD EPYC, Intel Xeon)."]}